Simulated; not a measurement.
{"formula": "CuPO4", "space_group": "P2_1/c", "property": "electric field gradients and quadrupole couplings", "method": {"name": "r²SCAN", "program": "dft", "known_error": "In our tests on 74 crystals, 83 quadrupole couplings of various elements lay typically 10% from the measured ones, and within 25% four times in five, though small ones can be far off."}, "notes": ["The gradients are for atoms at rest. Vzz is the tensor's principal value of largest size. A coupling is the size of eQVzz/h, for the isotope's tabulated quadrupole moment Q (Stone, IAEA, INDC(NDS)-0833, 2021). A site's number counts its element's sites in the structure's order."], "caution": "Some of these results are doubtful; see the notes after them.", "structure": {"cell": {"a": 4.644, "b": 8.533, "c": 7.673, "beta": 117.66}, "sites": [["Cu", "2a", 0, 0, 0], ["Cu", "2d", 0.5, 0, 0.5], ["P", "4e", 0.1395, 0.1775, 0.6878], ["O", "4e", 0.1322, 0.1408, 0.2069], ["O", "4e", 0.1742, 0.6263, 0.9908], ["O", "4e", 0.2056, 0.1122, 0.889], ["O", "4e", 0.4451, 0.1377, 0.6651]], "relaxed_in": "r²SCAN", "starting_structure": "a calculated one from the Materials Project"}, "values": {"sites": {"Cu1": {"Vzz_1e21_V_per_m2": -17.1, "asymmetry": 0.04, "Vzz_axis": "at 80° to its shortest bond (to O)", "isotope": "63Cu", "quadrupole_coupling_size_MHz": 91.2, "highest_NQR_line_MHz": 45.6}, "Cu2": {"Vzz_1e21_V_per_m2": -21.8, "asymmetry": 0.06, "Vzz_axis": "at 84° to its shortest bond (to O)", "isotope": "63Cu", "quadrupole_coupling_size_MHz": 116, "highest_NQR_line_MHz": 57.9}, "P": {"Vzz_1e21_V_per_m2": -0.65, "asymmetry": 0.41}, "O1": {"Vzz_1e21_V_per_m2": 11.0, "asymmetry": 1.0, "isotope": "17O", "quadrupole_coupling_size_MHz": 6.81, "highest_NQR_line_MHz": 1.8}, "O2": {"Vzz_1e21_V_per_m2": 12.2, "asymmetry": 0.87, "isotope": "17O", "quadrupole_coupling_size_MHz": 7.54, "highest_NQR_line_MHz": 2.04}, "O3": {"Vzz_1e21_V_per_m2": 12.2, "asymmetry": 0.5, "isotope": "17O", "quadrupole_coupling_size_MHz": 7.57, "highest_NQR_line_MHz": 2.17}, "O4": {"Vzz_1e21_V_per_m2": 11.8, "asymmetry": 0.68, "isotope": "17O", "quadrupole_coupling_size_MHz": 7.31, "highest_NQR_line_MHz": 2.04}}}, "ground_state": {"method": "r²SCAN", "program": "dft", "energy_above_hull_meV_per_atom": 89, "magnetic_order": "none"}, "notes_on_the_results": {"notes": ["By Löwdin's projections, Cu1's d orbitals hold 9.12 electrons, and dxy + dx²−y² − (dxz + dyz)/2 − dz² is −0.74, with z along the axis of Vzz; Cu2's d orbitals hold 9.08 electrons, and dxy + dx²−y² − (dxz + dyz)/2 − dz² is −0.77, with z along the axis of Vzz. These counts move charge from anions to cations, so they compare only between sites with like neighbours, and to about 0.03 electron. A positive imbalance makes Vzz more positive, but uneven p orbitals, which aren't counted, often outweigh it.", "Where the asymmetry is near 1, Vzz's sign and axis say little.", "The remaining notes are on the crystal's structure and ground state.", "Another structure of this formula, one built by analogy with a form of AuPO₄, in space group C2/c, lies 15 meV per atom below the crystal.", "In r²SCAN, a gap as narrow as this crystal's is often half the real one, or less."]}, "run_times": {"this_property": ["r²SCAN single point with electric field gradients (24 atoms, 144 k-points): 13 s on 16 vCPUs (AMD EPYC).", "r²SCAN single point (24 atoms, 144 k-points): 20 s on 16 vCPUs (AMD EPYC).", "Together these used 8.8 vCPU-minutes."]}}